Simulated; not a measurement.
{"formula": "Ge5Te4Se", "space_group": "I4/mmm", "property": "Seebeck coefficient against doping and temperature", "of": {"carriers": "electrons"}, "method": {"name": "Boltzmann equation at a constant relaxation time, on r²SCAN's bands with spin–orbit coupling and without rVV10", "program": "The DFT code and BoltzTraP2 26.3.1", "known_error": "In our tests on six undoped semimetals at 300 K, it had the wrong sign in four, and missed the measured coefficients by 9 to 177 μV/K. In later tests with the DFT code on ScAs and WSi₂, whose bands overlap by over 1 eV, it had the right signs, and missed their small coefficients by up to 7 μV/K. In our tests on 18 doped crystals with gaps under 1 eV in r²SCAN, it missed 76 measured coefficients by 24 μV/K in the median, and nine in ten by under 100. Our checks add no k-points between the lines that a note describes, so a value can occasionally be off by several times what they show, above all where many bands cross near an edge, as in a supercell. The valence and conduction bands come so close near the Fermi level that the interpolation may not follow them, which our checks wouldn't show. That can put the mean conductivities about 10% off, the first set's mean coefficients about 10% or 10 μV/K, whichever is more, and the other values perhaps further."}, "notes": ["The undoped values hang on the gap, and the coefficient above all on the assumption that electrons and holes have the same relaxation time.", "Each mass is that of one parabolic band with as many electrons and the same conductivity or Seebeck coefficient. Those are of the electrons alone, and count the undoped crystal's own among them.", "The values without an axis are for grains of all orientations side by side.", "While one sign of carrier conducts, the coefficient depends on how the relaxation time changes with energy, and not on its length. The second set of values has scattering in proportion to the density of states, which in doped crystals missed measurements by more, nearly always falling short, and sometimes had the wrong sign.", "Doping only moves the Fermi level in the static crystal's bands, which is crude at 10²¹ per cm³. Phonon drag and polarons are left out, and whether the crystal can be so doped or so heated isn't calculated."], "caution": "Some of these results are doubtful; see the notes after them.", "structure": {"cell": {"a": 4.158, "c": 29.33}, "sites": [["Ge", "2a", 0, 0, 0], ["Ge", "4e", 0, 0, 0.2013], ["Ge", "4e", 0, 0, 0.4046], ["Te", "4e", 0, 0, 0.0994], ["Te", "4e", 0, 0, 0.3012], ["Se", "2b", 0, 0, 0.5]], "relaxed_in": "r²SCAN+rVV10", "starting_structure": "a calculated one from the Materials Project"}, "values": {"net_doping_per_cm3": [1e+18, 1e+19, 1e+20, 1e+21], "seebeck_coefficient_microvolt_per_K": {"300 K": [null, null, -127, -55], "600 K": [89, 30, -188, -107], "900 K": [70, 53, -101, -148]}, "seebeck_coefficient_with_scattering_by_density_of_states_microvolt_per_K": {"300 K": [null, null, null, -20], "600 K": [null, null, null, -31], "900 K": [null, null, 74, null]}, "seebeck_coefficient_by_axis_microvolt_per_K": {"a": {"300 K": [null, null, -129, -58], "600 K": [113, 59, -187, -108], "900 K": [88, 73, -83, -149]}, "c": {"300 K": [null, null, -123, -49], "600 K": [19, -45, -191, -103], "900 K": [17, -1, -142, -148]}}, "conductivity_over_relaxation_time_1e18_per_ohm_m_s": {"300 K": [null, null, 16, 100], "600 K": [8.0, 7.4, 14, 100], "900 K": [20, 19, 20, 100]}, "conductivity_over_relaxation_time_by_axis_1e18_per_ohm_m_s": {"a": {"300 K": [null, 2.4, 14, 110], "600 K": [8.9, 8.0, 14, 110], "900 K": [22, 21, 21, 100]}, "c": {"300 K": [null, null, 18, 96], "600 K": [6.2, 6.2, 15, 97], "900 K": [16, 15, 19, 96]}}, "undoped_seebeck_coefficient_microvolt_per_K": {"300 K": null, "600 K": 95, "900 K": 71}, "undoped_seebeck_coefficient_with_scattering_by_density_of_states_microvolt_per_K": {"300 K": null, "600 K": null, "900 K": null}, "undoped_seebeck_coefficient_by_axis_microvolt_per_K": {"a": {"300 K": null, "600 K": 118, "900 K": 90}, "c": {"300 K": null, "600 K": 26, "900 K": 19}}, "undoped_conductivity_over_relaxation_time_1e18_per_ohm_m_s": {"300 K": null, "600 K": 8.1, "900 K": 20}, "undoped_conductivity_over_relaxation_time_by_axis_1e18_per_ohm_m_s": {"a": {"300 K": null, "600 K": 9.0, "900 K": 22}, "c": {"300 K": null, "600 K": 6.2, "900 K": 16}}, "undoped_carriers_of_each_sign_per_cm3": {"300 K": 1.4e+18, "600 K": 1.4e+19, "900 K": 5.2e+19}, "fermi_level_above_the_conduction_band_bottom_eV": {"300 K": [-0.03, 0.01, 0.09, 0.26], "600 K": [-0.06, -0.05, 0.05, 0.25], "900 K": [-0.07, -0.07, 0.0, 0.22]}, "conductivity_mass_in_electron_masses": {"300 K": [null, null, 0.18, 0.27], "600 K": [0.19, 0.19, 0.21, 0.28], "900 K": [0.24, 0.24, 0.24, 0.28]}, "seebeck_mass_in_electron_masses": {"300 K": [null, null, 1.0, 1.9], "600 K": [1.2, 1.2, 1.3, 1.9], "900 K": [1.6, 1.6, 1.6, 2.1]}, "highest_power_factor_over_relaxation_time_1e10_W_per_m_K2_s": {"300 K": null, "600 K": 120, "900 K": 220}, "doping_at_that_power_factor_per_cm3": {"300 K": null, "600 K": 1e+21, "900 K": 1e+21}, "seebeck_coefficient_at_that_power_factor_microvolt_per_K": {"300 K": null, "600 K": -107, "900 K": -148}, "with_a_coefficient_of_at_least_100_microvolt_per_K": {"highest_power_factor_over_relaxation_time_1e10_W_per_m_K2_s": {"300 K": null}, "doping_at_that_power_factor_per_cm3": {"300 K": null}, "seebeck_coefficient_at_that_power_factor_microvolt_per_K": {"300 K": null}}, "gap_of_these_bands_eV": 0.02}, "ground_state": {"method": "r²SCAN+rVV10", "program": "dft", "energy_above_hull_meV_per_atom": 70, "magnetic_order": "none"}, "notes_on_the_results": {"notes": ["The undoped crystal's own electrons and holes change the coefficient by 10 μV/K or more up to 10¹⁹ per cm³ at 300 K, up to 10²⁰ at 600 K and up to 10²⁰ at 900 K, and the second set's often at heavier doping and lower temperature too. Those values, of which some even have their sign reversed, hang on the gap, and on giving electrons and holes the same relaxation time. r²SCAN usually makes a gap too narrow. HSE06 gives these bands a gap of 0.25 eV.", "The bands have a gap of 0.02 eV, against a gap of 0.08 eV without spin–orbit coupling. A narrow gap or an overlap can change much with the method, and these results with it.", "The sums count the calculated bands' states within 1.2 eV of the band edges, with BoltzTraP2's limit on the Fermi function's argument (fd._FD_XMAX) set to 60. For the second set, our script finds the mean squared velocity at each energy in bins of 0.005 meV, on up to eight randomly shifted k-meshes.", "BoltzTraP2 interpolated the bands from 904 k-points that symmetry leaves distinct, and misses further points near the edges by about 6 meV. The crystal's lattice planes lie up to 14.7 Å apart, so each k-point near a band edge was put on a line of 12 across the zone, at right angles to those planes. As a check, the sums were repeated with lines of half as many, and with a Fourier series that is smoother from one line to the next, and on a coarser mesh of the interpolated bands, each time with other random shifts. That changes the given tables of Seebeck coefficients and conductivities by 5% or less, with a coefficient's size taken as at least 86 μV/K and at most 500. Any that it changes by over 5%, or doesn't give, is null, as is an axis's coefficient wherever its conductivity is. So is any mass or power factor that rests on one, or itself changes by over 10%, or whose best doping isn't settled.", "The highest power factor is sought among the dopings of 10¹⁷ to 10²¹ per cm³ that give the coefficient the carriers' own sign, and leave the Fermi level within 0.5 eV of the gap. At 600 and 900 K it is still rising at one of those limits.", "The remaining notes are on the crystal's structure and ground state.", "In r²SCAN+rVV10, a gap as narrow as this crystal's is often half the real one, or less."]}, "run_times": {"this_property": ["r²SCAN single point, 2 runs (10 atoms): 9 s (243 k-points) and 10 s (49 k-points) on 4 vCPUs (AMD EPYC).", "r²SCAN single point with band energies, 4 runs (10 atoms, 128 k-points): from 8 s (bands at 8 k-points) to 30 s (bands at 40 k-points) on 4 vCPUs (AMD EPYC), summing to 64 s.", "r²SCAN+SOC single point with band energies, 6 runs (10 atoms, 81 k-points): from 25 s (bands at 30 k-points) to 2.9 min (bands at 234 k-points) on 16 vCPUs, summing to 7.2 min.", "BoltzTraP2, band interpolation and Boltzmann transport, 4 runs (10 atoms, 15 bands): from 43 s to 84 s (both of those: 904 irreducible k-points) on 4 vCPUs (AMD EPYC), summing to 4.6 min.", "Together these used 2.3 vCPU-hours."]}}